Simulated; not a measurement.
{"material": "amorphous Zr₆₃Hf₃₇ oxide", "family": "amorphous high-κ oxides", "design": {"base": "Hf", "second": "Zr", "second_percent": 63, "third": null, "third_percent": 0, "fourth": null, "fourth_percent": 0, "nitrogen": 0}, "nominal_atomic_percent": {"Hf": 12.33, "O": 66.67, "Zr": 21.0}, "method": "One cell of this glass, which learned potentials quenched from the melt and DFT then relaxed. One cell's values scatter about the glass's. Springs kept the hot anions from pairing. So fast a quench leaves more disorder than a real glass has, and the composition may really crystallise or unmix. VASP then calculated the cells in r²SCAN+rVV10 at one k-point, without spin. A cell counts as relaxed if no force is over 0.15 eV/Å. A learned potential proposes how the ions follow a strain or a field, and directions in which it slides are pinned. That can leave one cell's modulus a fifth too high. The moduli are Voigt's averages, an upper bound. Neighbours are counted within 1.32 times the cation's usual distance to its three nearest anions, and their means are over the cations. The mean bond length averages each kind of bond's median. The formation energy is from the elements' crystals and molecules, whose runs had their own cutoff and k-meshes, with no correction. The electrons' responses are plain r²SCAN's. The spectrum is of independent electrons on a finer mesh, with the empty bands raised by HSE06's shift. Tauc's line is fitted where α is 30,000 to 200,000 per cm, and no gap is given where it ends well below the cells' lowest transitions. The index is at 633 nm, from ε∞ in a finite field, with that spectrum's dispersion.", "check_against_measurements": {"summary": "Against measurements on dense films and bulk glasses of oxides and oxynitrides, this method's mean error, and its root-mean-square error in a change, were: density 1% low and 5% (45 cases); Young's modulus 18% low and 21% (29 cases); index 1% high and 3% (34 cases); dielectric constant κ 3% low and 37% (76 cases); Tauc gap 13% low and 23% (31 cases, and 1 with no value). Over amorphous materials of all sorts, they were 1% high and 2% for 50 bond lengths, and 1% high and 13% for 53 coordination numbers. No formation energy or thermal conductivity was compared.", "properties": {"density": {"bar": "met", "least_change_taken_as_resolved": "12%"}, "Young's modulus": {"bar": "missed, with an error in a change of 21% (23% among films), against a bar of 11% and 64% for predicting no change", "least_change_taken_as_resolved": "26%"}, "refractive index": {"bar": "missed, with an error in a change of 4.1% among films, against a bar of 3.5% and 19% for predicting no change", "least_change_taken_as_resolved": "7%"}, "dielectric constant κ": {"bar": "missed, with an error in a change of 37% (45% among films), against a bar of 15% and 90% for predicting no change", "least_change_taken_as_resolved": "57%"}, "Tauc gap": {"bar": "missed, with an error in a change of 23%, against a bar of 9% and 39% for predicting no change", "least_change_taken_as_resolved": "26%"}, "mean bond length": {"bar": "missed, with an error in a change of 2.7% among films, against a bar of 2% and 22% for predicting no change", "least_change_taken_as_resolved": "4%"}, "mean coordination number": {"bar": "missed, with an error in a change of 13% (15% among films), against a bar of 10% and 69% for predicting no change", "least_change_taken_as_resolved": "17%"}}}, "known_limit": "In the comparison with measurements, five of nine films with much La or Zr had a calculated κ of 1.6 to 1.8 times the measured one, though two of LaLuO₃ had a third too little. So a rise in κ that comes from adding either may not be real.", "atoms_in_the_cell": {"Hf": 12, "O": 66, "Zr": 21}, "density_g_per_cm3": 6.907, "youngs_modulus_gpa": 126.659, "mean_coordination": 6.485, "mean_bond_length_angstrom": 2.12, "formation_energy_ev_per_atom": -3.679, "static_dielectric_constant": 20.593, "refractive_index": 2.148, "tauc_gap_ev": 5.212, "bulk_modulus_gpa": 104.807, "shear_modulus_gpa": 48.768, "electronic_dielectric_constant": 4.464, "hse06_gap_between_levels_at_gamma_ev": 4.936, "failures": [], "structure_from_the_learned_potential": {"cubic_cell_side_angstrom": 10.718, "positions_angstrom": {"Hf": [[8.04, 3.906, 7.199], [0.754, 3.964, 1.365], [7.856, 0.442, 3.788], [0.067, 6.789, 10.08], [0.31, 0.394, 6.064], [2.766, 8.119, 2.111], [10.16, 2.862, 4.299], [2.925, 3.427, 5.386], [5.835, 1.821, 5.848], [0.602, 0.52, 1.471], [2.781, 0.755, 3.818], [8.226, 4.331, 10.358]], "O": [[3.657, 5.158, 4.455], [4.064, 8.78, 0.468], [7.758, 5.916, 6.72], [5.768, 7.292, 5.69], [2.151, 10.174, 6.028], [0.901, 8.192, 8.708], [7.104, 0.26, 1.832], [8.415, 2.392, 3.236], [3.592, 7.023, 9.375], [6.882, 4.01, 8.877], [4.751, 2.801, 1.36], [8.218, 9.122, 4.067], [1.263, 1.858, 4.994], [7.333, 6.215, 10.432], [7.747, 4.521, 1.632], [9.817, 3.456, 6.389], [1.27, 1.343, 7.676], [7.107, 3.574, 5.482], [1.8, 5.187, 2.56], [4.803, 3.568, 6.088], [8.046, 8.563, 7.126], [7.348, 2.524, 0.194], [5.271, 0.642, 7.698], [9.405, 5.597, 8.707], [1.395, 7.812, 3.552], [2.663, 0.972, 1.783], [1.538, 9.513, 1.0], [10.592, 9.138, 5.613], [1.295, 5.426, 9.14], [9.507, 3.091, 9.09], [2.336, 3.941, 7.404], [9.402, 7.883, 1.723], [9.645, 0.292, 7.631], [3.318, 9.127, 7.94], [4.775, 5.128, 0.02], [3.89, 9.734, 3.001], [0.97, 2.142, 0.052], [4.665, 5.496, 7.653], [3.776, 1.351, 5.649], [9.141, 8.164, 9.812], [5.668, 4.306, 3.19], [0.315, 2.381, 2.503], [1.042, 4.277, 5.191], [7.298, 1.95, 7.511], [9.666, 6.985, 4.213], [7.223, 6.234, 3.834], [5.999, 1.477, 3.806], [10.077, 4.727, 3.219], [9.52, 0.98, 4.892], [1.023, 10.496, 3.452], [2.614, 0.242, 9.593], [6.016, 7.821, 8.833], [4.184, 6.702, 1.99], [2.594, 3.951, 0.488], [5.013, 0.707, 10.679], [2.935, 7.228, 6.128], [3.15, 2.778, 3.482], [10.056, 0.089, 10.55], [10.06, 5.196, 0.57], [1.634, 7.207, 0.502], [7.017, 0.099, 5.664], [4.206, 2.777, 9.16], [7.43, 10.704, 9.567], [6.585, 8.631, 0.938], [9.514, 10.446, 2.261], [0.415, 6.465, 6.358]], "Zr": [[6.66, 2.814, 2.179], [3.871, 4.566, 2.224], [5.322, 7.023, 0.012], [4.537, 7.416, 7.37], [3.242, 0.417, 7.585], [8.436, 9.604, 0.56], [3.428, 4.867, 9.131], [10.266, 8.942, 3.516], [8.679, 6.089, 2.471], [7.902, 7.074, 8.598], [5.635, 5.167, 5.042], [7.706, 10.515, 7.597], [0.776, 5.973, 4.23], [6.148, 1.953, 9.346], [2.463, 8.873, 9.891], [0.498, 4.73, 7.342], [7.786, 7.558, 5.312], [5.285, 10.153, 1.455], [3.274, 1.945, 0.129], [1.455, 8.268, 6.72], [10.565, 1.443, 9.146]]}}, "structure_relaxed_by_dft": {"cubic_cell_side_angstrom": 10.713, "positions_angstrom": {"Hf": [[8.037, 3.885, 7.197], [0.755, 3.957, 1.37], [7.863, 0.442, 3.776], [0.056, 6.787, 10.08], [0.306, 0.397, 6.057], [2.762, 8.114, 2.119], [10.154, 2.863, 4.296], [2.924, 3.425, 5.387], [5.831, 1.814, 5.835], [0.596, 0.522, 1.472], [2.781, 0.755, 3.816], [8.222, 4.333, 10.351]], "O": [[3.654, 5.159, 4.47], [4.056, 8.775, 0.481], [7.761, 5.9, 6.711], [5.77, 7.294, 5.686], [2.147, 10.175, 6.043], [0.899, 8.172, 8.715], [7.096, 0.277, 1.819], [8.418, 2.386, 3.221], [3.591, 7.015, 9.369], [6.876, 4.016, 8.871], [4.76, 2.792, 1.336], [8.215, 9.117, 4.056], [1.272, 1.861, 4.992], [7.328, 6.217, 10.428], [7.736, 4.515, 1.627], [9.812, 3.434, 6.38], [1.267, 1.366, 7.662], [7.108, 3.554, 5.476], [1.801, 5.171, 2.57], [4.804, 3.556, 6.089], [8.038, 8.559, 7.116], [7.363, 2.52, 0.182], [5.285, 0.617, 7.686], [9.408, 5.604, 8.716], [1.395, 7.802, 3.561], [2.662, 0.979, 1.781], [1.543, 9.513, 1.017], [10.581, 9.13, 5.61], [1.293, 5.412, 9.149], [9.5, 3.103, 9.065], [2.348, 3.955, 7.397], [9.412, 7.874, 1.709], [9.628, 0.306, 7.622], [3.319, 9.129, 7.952], [4.785, 5.122, 0.008], [3.877, 9.73, 3.01], [0.954, 2.152, 0.056], [4.674, 5.503, 7.63], [3.775, 1.346, 5.645], [9.128, 8.16, 9.801], [5.662, 4.289, 3.196], [0.331, 2.372, 2.511], [1.036, 4.268, 5.194], [7.288, 1.947, 7.519], [9.654, 6.973, 4.21], [7.211, 6.235, 3.822], [5.994, 1.47, 3.797], [10.069, 4.716, 3.212], [9.528, 0.973, 4.87], [1.022, 10.489, 3.459], [2.575, 0.251, 9.596], [6.015, 7.84, 8.834], [4.182, 6.694, 1.986], [2.594, 3.949, 0.491], [4.999, 0.696, 10.656], [2.934, 7.231, 6.13], [3.163, 2.777, 3.478], [10.064, 0.085, 10.542], [10.052, 5.19, 0.576], [1.635, 7.212, 0.5], [7.038, 0.116, 5.657], [4.189, 2.765, 9.136], [7.435, 10.7, 9.579], [6.575, 8.637, 0.949], [9.503, 10.443, 2.256], [0.416, 6.454, 6.364]], "Zr": [[6.661, 2.807, 2.172], [3.871, 4.56, 2.224], [5.324, 7.026, 0.019], [4.541, 7.423, 7.364], [3.243, 0.429, 7.594], [8.428, 9.609, 0.548], [3.428, 4.874, 9.123], [10.265, 8.936, 3.51], [8.668, 6.085, 2.456], [7.892, 7.071, 8.585], [5.635, 5.163, 5.047], [7.683, 10.505, 7.599], [0.773, 5.966, 4.235], [6.138, 1.963, 9.346], [2.459, 8.867, 9.895], [0.497, 4.715, 7.353], [7.793, 7.549, 5.305], [5.272, 10.162, 1.464], [3.261, 1.943, 0.123], [1.446, 8.264, 6.724], [10.563, 1.443, 9.132]]}}, "run_times": ["melt and quench on the learned potential PET-MAD-S 1.6 (with VASP's single points, to correct its pressure), 6 runs (99 to 102 atoms): 5,651 to 7,674 s each on 4 vCPUs (AMD EPYC, Intel Xeon).", "r²SCAN+rVV10 relaxation in VASP, 6 runs (99 to 102 atoms): 286 to 479 s each on 16 vCPUs (AMD EPYC).", "r²SCAN response to a field in VASP, 4 runs (99 to 102 atoms): 1,575 to 2,517 s each on 16 vCPUs (AMD EPYC).", "r²SCAN+rVV10 force constants in VASP, 4 runs (99 to 102 atoms): 413 to 582 s each on 16 vCPUs (AMD EPYC, Intel Xeon).", "r²SCAN+rVV10 elastic constants in VASP, 6 runs (99 to 102 atoms): 880 to 1,472 s each on 16 vCPUs (AMD EPYC, Intel Xeon).", "HSE06 levels in VASP, 4 runs (99 to 102 atoms): 322 to 346 s each on 16 vCPUs (AMD EPYC).", "r²SCAN optical spectrum in VASP, 4 runs (99 to 102 atoms): 559 to 1,189 s each on 16 vCPUs (AMD EPYC, Intel Xeon)."]}